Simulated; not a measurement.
{"material": "amorphous Ti₀.₇Nb₀.₃O₂.₁₅ on GaAs", "family": "amorphous insulators on silicon, germanium and other cubic channels", "design": {"channel": "GaAs", "host": "Ti", "guest": "Nb", "share": 0.3, "nitrogen": 0}, "what": "one periodic stack of amorphous Ti₀.₇Nb₀.₃O₂.₁₅ and GaAs(001), with two interfaces", "formula": "Ga48Nb12Ti28As40O98", "method": "A stack is periodic, with two abrupt interfaces on GaAs(001), and has no native oxide, interlayer, hydrogen or fixed charge. Both of the channel's faces end in Ga. The insulator has just enough extra anions to take the electrons of the faces' cut bonds. The insulator was melted and quenched between the faces by the learned potential PET-MAD, with every mass set to 25 u, under restraints that keep the channel whole, its back bonds free of anions, the anions apart and the film unpolarised. Then r²SCAN relaxed it for up to about eight steps at one k-point, with the channel's inner planes held, and lined up the two sides by the potentials at their atoms. The insulator's edges are medians over 6 cells of the glass alone, which PET-MAD quenched and r²SCAN relaxed. They are from PBE0 with 1/ε∞ of exact exchange, in one snapshot of PET-MAD's zero-point and 300 K vibrations. The channel's edges are HSE06's at r²SCAN's lattice, with the valence edge raised as spin–orbit coupling raises r²SCAN's. The code is our DFT code, but for the channel's lattice and spin–orbit shift and the glass's ε∞, which are VASP's.", "check_against_measurements": {"summary": "This method failed its check, against internal photoemission from one group on 12 channels and photoemission from seven groups on silicon. Between channels, a change in the insulator's conduction edge over the channel's valence edge was 0.68 eV off (root mean square), where 0.5 was allowed and predicting no change gives 0.70. A change of insulator was 0.69 eV off for electrons, against 0.64, and 0.87 for holes, against 0.92. Without silica, both were about twice as far off as predicting no change. Against internal photoemission, the conduction edges of insulators other than silica lay 0.5 eV too low on silicon, on average, and 0.5 eV too high on germanium. Barriers for holes were 0.7 eV too high on average, and Al₂O₃'s and HfO₂'s on silicon 0.9 to 2.3 eV too high. Nine of the alloy channels weren't compared, SiGe among them. The channel's gap, which the barrier for electrons subtracts, is unchecked, as are the density, the permittivity and the bonds.", "properties": {}}, "caveats": ["The potential feels no long-range field, and it sets where the ions near the interface end up, and so the interface's dipole. Melting eight pairs again in r²SCAN moved their mean barriers by up to 0.7 eV, and the standard errors leave that out.", "A stack has a gap if r²SCAN gives it over 0.3 eV at its one k-point. The others are averaged in, and the mean is unsound if they are the majority.", "By our own rule, a cell is partly crystallised if its cations' strongest Bragg peak is over half a perfect crystal's. Glassy ones have 0.15 to 0.4 of it, and some lie between.", "The hybrid's gaps of these glasses can miss those of real films by about 2 eV either way. Silica's is 9.9 eV against a measured 8.9 (Afanas'ev and Stesmans, 2000)."], "this_stack": {"electron_barrier_ev": 0.461, "hole_barrier_ev": 3.354, "r2scan_gap_at_one_k_point_ev": 1.139}, "mean_of_all_stacks": {"electron_barrier_ev": 0.665, "hole_barrier_ev": 3.15, "percent_with_a_gap": 100.0}, "partly_crystallised": false, "strongest_bragg_peak_of_the_cations": 0.291, "mean_atom_of_the_channel_faces": {"bonds_to_insulator_anions": 2.0, "bonds_to_insulator_cations": 0.0, "bonds_along_the_face": 0.0, "share_with_under_four_bonds": 0.0}, "largest_force_left_ev_angstrom": 0.106, "quench_ps": 13.8, "structure_from_learned_potential": {"lattice_angstrom": [[11.336, 0.0, 0.0], [0.0, 11.336, 0.0], [0.0, 0.0, 32.497]], "sites_fractional": [["Ga", 0.0341, 0.0439, 0.4347], ["Ga", 0.2514, 0.2587, 0.4299], ["Ga", 0.9713, 0.4726, 0.4349], ["Ga", 0.2564, 0.7718, 0.4254], ["Ga", 0.4689, 0.9771, 0.4351], ["Ga", 0.7604, 0.2734, 0.431], ["Ga", 0.4749, 0.472, 0.4402], ["Ga", 0.7505, 0.7359, 0.4371], ["As", 0.1209, 0.3813, 0.3906], ["As", 0.3788, 0.1265, 0.3911], ["As", 0.1216, 0.8932, 0.3888], ["As", 0.3779, 0.6222, 0.3939], ["As", 0.6203, 0.3869, 0.3916], ["As", 0.8737, 0.1264, 0.3928], ["As", 0.6204, 0.8677, 0.3962], ["As", 0.878, 0.6249, 0.3911], ["Ga", 0.9988, 0.2497, 0.3486], ["Ga", 0.2537, 0.0065, 0.3467], ["Ga", 0.9999, 0.7531, 0.3487], ["Ga", 0.2509, 0.5032, 0.3489], ["Ga", 0.5045, 0.2537, 0.3487], ["Ga", 0.7488, 0.996, 0.3508], ["Ga", 0.5009, 0.7472, 0.3495], ["Ga", 0.7499, 0.5058, 0.3482], ["As", 0.125, 0.125, 0.3052], ["As", 0.375, 0.375, 0.3052], ["As", 0.125, 0.625, 0.3052], ["As", 0.375, 0.875, 0.3052], ["As", 0.625, 0.125, 0.3052], ["As", 0.875, 0.375, 0.3052], ["As", 0.625, 0.625, 0.3052], ["As", 0.875, 0.875, 0.3052], ["Ga", 0.0, 0.0, 0.2616], ["Ga", 0.25, 0.25, 0.2616], ["Ga", 0.0, 0.5, 0.2616], ["Ga", 0.25, 0.75, 0.2616], ["Ga", 0.5, 0.0, 0.2616], ["Ga", 0.75, 0.25, 0.2616], ["Ga", 0.5, 0.5, 0.2616], ["Ga", 0.75, 0.75, 0.2616], ["As", 0.125, 0.375, 0.218], ["As", 0.375, 0.125, 0.218], ["As", 0.125, 0.875, 0.218], ["As", 0.375, 0.625, 0.218], ["As", 0.625, 0.375, 0.218], ["As", 0.875, 0.125, 0.218], ["As", 0.625, 0.875, 0.218], ["As", 0.875, 0.625, 0.218], ["Ga", 0.0, 0.25, 0.1744], ["Ga", 0.25, 0.0, 0.1744], ["Ga", 0.0, 0.75, 0.1744], ["Ga", 0.25, 0.5, 0.1744], ["Ga", 0.5, 0.25, 0.1744], ["Ga", 0.75, 0.0, 0.1744], ["Ga", 0.5, 0.75, 0.1744], ["Ga", 0.75, 0.5, 0.1744], ["As", 0.125, 0.125, 0.1308], ["As", 0.375, 0.375, 0.1308], ["As", 0.125, 0.625, 0.1308], ["As", 0.375, 0.875, 0.1308], ["As", 0.625, 0.125, 0.1308], ["As", 0.875, 0.375, 0.1308], ["As", 0.625, 0.625, 0.1308], ["As", 0.875, 0.875, 0.1308], ["Ga", 0.9972, 0.0035, 0.088], ["Ga", 0.2552, 0.2439, 0.0842], ["Ga", 0.9968, 0.5031, 0.0823], ["Ga", 0.2475, 0.7502, 0.0907], ["Ga", 0.5052, 0.9957, 0.0854], ["Ga", 0.7525, 0.2499, 0.0897], ["Ga", 0.5047, 0.4952, 0.0885], ["Ga", 0.75, 0.7497, 0.0824], ["As", 0.1279, 0.3684, 0.0401], ["As", 0.3827, 0.1135, 0.0396], ["As", 0.1248, 0.8746, 0.0483], ["As", 0.3735, 0.623, 0.0506], ["As", 0.6323, 0.3705, 0.0456], ["As", 0.8751, 0.1327, 0.0464], ["As", 0.6267, 0.8772, 0.0373], ["As", 0.8669, 0.6263, 0.0337], ["Ga", 0.9734, 0.2705, 0.9985], ["Ga", 0.2724, 0.9576, 0.0017], ["Ga", 0.0256, 0.7459, 0.9991], ["Ga", 0.2358, 0.5226, 0.0051], ["Ga", 0.5374, 0.2222, 0.0013], ["Ga", 0.7513, 0.0269, 0.9971], ["Ga", 0.4742, 0.7535, 0.003], ["Ga", 0.7607, 0.4559, 0.9923], ["O", 0.3567, 0.7473, 0.902], ["Ti", 0.5513, 0.6651, 0.6271], ["O", 0.0804, 0.4246, 0.5888], ["Ti", 0.2391, 0.9436, 0.6968], ["O", 0.144, 0.1556, 0.4564], ["Nb", 0.2118, 0.7096, 0.9313], ["O", 0.6967, 0.7231, 0.6273], ["Ti", 0.3828, 0.8557, 0.5149], ["O", 0.5402, 0.6009, 0.5752], ["O", 0.7232, 0.5521, 0.8658], ["O", 0.7144, 0.073, 0.7428], ["Nb", 0.323, 0.3619, 0.7233], ["Ti", 0.9443, 0.3714, 0.5697], ["O", 0.6189, 0.1621, 0.5637], ["Ti", 0.103, 0.1623, 0.516], ["Ti", 0.3627, 0.9879, 0.7909], ["Nb", 0.476, 0.4945, 0.9496], ["O", 0.2028, 0.653, 0.7976], ["O", 0.6254, 0.4839, 0.7508], ["Ti", 0.5746, 0.6241, 0.7276], ["O", 0.6822, 0.259, 0.7013], ["O", 0.8765, 0.9172, 0.7864], ["O", 0.6434, 0.2077, 0.4626], ["O", 0.3501, 0.8754, 0.456], ["Ti", 0.335, 0.591, 0.7792], ["Ti", 0.8198, 0.7562, 0.5945], ["O", 0.1844, 0.0236, 0.9613], ["Ti", 0.7413, 0.2932, 0.6446], ["Nb", 0.8518, 0.7626, 0.7492], ["O", 0.3078, 0.9116, 0.7456], ["O", 0.4091, 0.9301, 0.5665], ["O", 0.1896, 0.2884, 0.7498], ["Ti", 0.8678, 0.6097, 0.5139], ["O", 0.2101, 0.2907, 0.517], ["O", 0.976, 0.6944, 0.7766], ["O", 0.861, 0.3822, 0.619], ["O", 0.1448, 0.663, 0.8842], ["O", 0.7417, 0.057, 0.5164], ["O", 0.6704, 0.4351, 0.9414], ["O", 0.8156, 0.8745, 0.8694], ["Ti", 0.0664, 0.1946, 0.7187], ["O", 0.1333, 0.629, 0.981], ["Ti", 0.2292, 0.2714, 0.8132], ["O", 0.0817, 0.5158, 0.6636], ["O", 0.5101, 0.7574, 0.5095], ["O", 0.1768, 0.227, 0.612], ["O", 0.494, 0.0136, 0.4901], ["O", 0.8798, 0.8971, 0.7142], ["Ti", 0.9148, 0.2589, 0.8199], ["Nb", 0.9866, 0.949, 0.6635], ["O", 0.4891, 0.0606, 0.7672], ["O", 0.8537, 0.4729, 0.5403], ["O", 0.0409, 0.2982, 0.678], ["O", 0.8278, 0.3277, 0.8658], ["Nb", 0.7653, 0.7198, 0.853], ["O", 0.9226, 0.6629, 0.8542], ["O", 0.9794, 0.2313, 0.5427], ["O", 0.6992, 0.7193, 0.7241], ["Nb", 0.6931, 0.4056, 0.8826], ["O", 0.5232, 0.0439, 0.6767], ["O", 0.3138, 0.5486, 0.9517], ["O", 0.6044, 0.3202, 0.6203], ["O", 0.497, 0.508, 0.496], ["O", 0.8728, 0.3612, 0.454], ["O", 0.0841, 0.8171, 0.9477], ["O", 0.0599, 0.8586, 0.8318], ["Ti", 0.4464, 0.7409, 0.8565], ["O", 0.3398, 0.8213, 0.9791], ["O", 0.454, 0.6853, 0.7578], ["O", 0.4635, 0.8005, 0.636], ["O", 0.7466, 0.7286, 0.7983], ["Ti", 0.7388, 0.3822, 0.736], ["O", 0.1895, 0.066, 0.5479], ["O", 0.9859, 0.7111, 0.5343], ["O", 0.0814, 0.0149, 0.6227], ["Nb", 0.4653, 0.9577, 0.619], ["O", 0.0004, 0.5525, 0.4832], ["O", 0.8117, 0.4405, 0.6906], ["O", 0.544, 0.6284, 0.9733], ["O", 0.2556, 0.7725, 0.5253], ["O", 0.4929, 0.4854, 0.8934], ["Ti", 0.4336, 0.4162, 0.8433], ["O", 0.3819, 0.388, 0.5758], ["Ti", 0.9286, 0.9592, 0.844], ["Ti", 0.0643, 0.7048, 0.8277], ["Nb", 0.0262, 0.0167, 0.9443], ["Nb", 0.3329, 0.3986, 0.5201], ["O", 0.536, 0.5827, 0.6742], ["Ti", 0.5818, 0.142, 0.5061], ["Ti", 0.7357, 0.0528, 0.5801], ["O", 0.272, 0.1179, 0.8072], ["O", 0.2384, 0.5323, 0.5177], ["Ti", 0.5914, 0.6286, 0.5226], ["O", 0.9417, 0.0908, 0.6943], ["O", 0.8288, 0.8425, 0.4703], ["O", 0.1779, 0.0857, 0.7053], ["O", 0.9104, 0.6635, 0.7003], ["O", 0.8921, 0.3874, 0.9751], ["O", 0.0752, 0.2893, 0.8267], ["O", 0.4172, 0.5882, 0.8312], ["Ti", 0.8586, 0.949, 0.5084], ["O", 0.7868, 0.1522, 0.6209], ["O", 0.5794, 0.3431, 0.8437], ["Ti", 0.1299, 0.6604, 0.5085], ["O", 0.3541, 0.365, 0.4568], ["O", 0.872, 0.1107, 0.8304], ["O", 0.2819, 0.3566, 0.6682], ["O", 0.9942, 0.0283, 0.4909], ["O", 0.4038, 0.8739, 0.8271], ["O", 0.4599, 0.3463, 0.9723], ["Ti", 0.2218, 0.0843, 0.603], ["Ti", 0.8666, 0.0382, 0.7479], ["O", 0.883, 0.9605, 0.9696], ["O", 0.9107, 0.6327, 0.6124], ["O", 0.1097, 0.8548, 0.6873], ["O", 0.8283, 0.3405, 0.7792], ["O", 0.724, 0.6189, 0.4774], ["O", 0.973, 0.1642, 0.7641], ["O", 0.3227, 0.5233, 0.7254], ["O", 0.4586, 0.2654, 0.7238], ["O", 0.4021, 0.1363, 0.6042], ["O", 0.5983, 0.7492, 0.8697], ["O", 0.1442, 0.7059, 0.4577], ["O", 0.3473, 0.4056, 0.7904], ["O", 0.0027, 0.1739, 0.9547], ["O", 0.3043, 0.9726, 0.6451], ["Nb", 0.5652, 0.1282, 0.7212], ["O", 0.4654, 0.2547, 0.5238], ["Ti", 0.1391, 0.3669, 0.6401], ["O", 0.84, 0.9162, 0.5635], ["Ti", 0.4857, 0.26, 0.5833], ["O", 0.6289, 0.9614, 0.605], ["O", 0.7456, 0.6919, 0.548], ["O", 0.0173, 0.0171, 0.8877], ["Nb", 0.9253, 0.5492, 0.6619], ["O", 0.6455, 0.1313, 0.9749], ["O", 0.3185, 0.318, 0.8592], ["O", 0.8829, 0.8662, 0.6341]]}, "structure_after_r2scan": {"lattice_angstrom": [[11.336, 0.0, 0.0], [0.0, 11.336, 0.0], [0.0, 0.0, 32.497]], "sites_fractional": [["Ga", 0.0352, 0.0413, 0.4352], ["Ga", 0.2522, 0.2534, 0.4302], ["Ga", 0.9728, 0.4692, 0.4344], ["Ga", 0.2514, 0.7674, 0.4278], ["Ga", 0.4668, 0.97, 0.4375], ["Ga", 0.7613, 0.2733, 0.4311], ["Ga", 0.4731, 0.4693, 0.4406], ["Ga", 0.7491, 0.7285, 0.4373], ["As", 0.1222, 0.3774, 0.391], ["As", 0.3804, 0.1212, 0.3924], ["As", 0.1214, 0.8906, 0.3896], ["As", 0.375, 0.6204, 0.3953], ["As", 0.6188, 0.3853, 0.392], ["As", 0.8748, 0.1251, 0.3937], ["As", 0.6197, 0.8645, 0.3978], ["As", 0.8786, 0.622, 0.3913], ["Ga", 0.9983, 0.2481, 0.3484], ["Ga", 0.2532, 0.005, 0.347], ["Ga", 0.9995, 0.7521, 0.3487], ["Ga", 0.25, 0.502, 0.3489], ["Ga", 0.5032, 0.2516, 0.349], ["Ga", 0.7482, 0.9954, 0.3512], ["Ga", 0.4993, 0.7457, 0.35], ["Ga", 0.7489, 0.5041, 0.3481], ["As", 0.125, 0.125, 0.3052], ["As", 0.375, 0.375, 0.3052], ["As", 0.125, 0.625, 0.3052], ["As", 0.375, 0.875, 0.3052], ["As", 0.625, 0.125, 0.3052], ["As", 0.875, 0.375, 0.3052], ["As", 0.625, 0.625, 0.3052], ["As", 0.875, 0.875, 0.3052], ["Ga", 0.0, 0.0, 0.2616], ["Ga", 0.25, 0.25, 0.2616], ["Ga", 0.0, 0.5, 0.2616], ["Ga", 0.25, 0.75, 0.2616], ["Ga", 0.5, 0.0, 0.2616], ["Ga", 0.75, 0.25, 0.2616], ["Ga", 0.5, 0.5, 0.2616], ["Ga", 0.75, 0.75, 0.2616], ["As", 0.125, 0.375, 0.218], ["As", 0.375, 0.125, 0.218], ["As", 0.125, 0.875, 0.218], ["As", 0.375, 0.625, 0.218], ["As", 0.625, 0.375, 0.218], ["As", 0.875, 0.125, 0.218], ["As", 0.625, 0.875, 0.218], ["As", 0.875, 0.625, 0.218], ["Ga", 0.0, 0.25, 0.1744], ["Ga", 0.25, 0.0, 0.1744], ["Ga", 0.0, 0.75, 0.1744], ["Ga", 0.25, 0.5, 0.1744], ["Ga", 0.5, 0.25, 0.1744], ["Ga", 0.75, 0.0, 0.1744], ["Ga", 0.5, 0.75, 0.1744], ["Ga", 0.75, 0.5, 0.1744], ["As", 0.125, 0.125, 0.1308], ["As", 0.375, 0.375, 0.1308], ["As", 0.125, 0.625, 0.1308], ["As", 0.375, 0.875, 0.1308], ["As", 0.625, 0.125, 0.1308], ["As", 0.875, 0.375, 0.1308], ["As", 0.625, 0.625, 0.1308], ["As", 0.875, 0.875, 0.1308], ["Ga", 0.9982, 0.0026, 0.0885], ["Ga", 0.2557, 0.2435, 0.0848], ["Ga", 0.9983, 0.502, 0.0831], ["Ga", 0.2475, 0.7501, 0.0909], ["Ga", 0.5052, 0.9962, 0.0855], ["Ga", 0.752, 0.2503, 0.0898], ["Ga", 0.5051, 0.4949, 0.0886], ["Ga", 0.7501, 0.7491, 0.083], ["As", 0.1282, 0.3672, 0.0405], ["As", 0.3826, 0.1144, 0.0396], ["As", 0.1253, 0.8745, 0.0484], ["As", 0.3727, 0.6222, 0.0511], ["As", 0.6325, 0.3712, 0.0455], ["As", 0.8758, 0.1315, 0.0472], ["As", 0.6271, 0.8764, 0.0377], ["As", 0.8688, 0.6253, 0.0343], ["Ga", 0.9725, 0.2701, 0.0], ["Ga", 0.2734, 0.9571, 0.0024], ["Ga", 0.0263, 0.7456, 0.9998], ["Ga", 0.2362, 0.5211, 0.0058], ["Ga", 0.5398, 0.2213, 0.0019], ["Ga", 0.754, 0.0246, 0.9982], ["Ga", 0.4743, 0.7519, 0.0039], ["Ga", 0.763, 0.4593, 0.9933], ["O", 0.3668, 0.7444, 0.9036], ["Ti", 0.5716, 0.6669, 0.6273], ["O", 0.072, 0.4173, 0.5925], ["Ti", 0.2454, 0.9535, 0.7011], ["O", 0.1442, 0.1524, 0.4575], ["Nb", 0.2187, 0.7114, 0.9338], ["O", 0.7133, 0.7333, 0.6242], ["Ti", 0.3775, 0.8464, 0.5173], ["O", 0.5484, 0.5966, 0.5774], ["O", 0.7281, 0.5533, 0.863], ["O", 0.7242, 0.0866, 0.7464], ["Nb", 0.3345, 0.3637, 0.7247], ["Ti", 0.9389, 0.3572, 0.5723], ["O", 0.6294, 0.1591, 0.5622], ["Ti", 0.1052, 0.156, 0.5169], ["Ti", 0.3706, 0.9903, 0.7927], ["Nb", 0.4791, 0.495, 0.9503], ["O", 0.2118, 0.6535, 0.798], ["O", 0.6374, 0.4798, 0.7504], ["Ti", 0.5919, 0.6209, 0.7276], ["O", 0.7038, 0.2641, 0.6989], ["O", 0.8997, 0.9228, 0.7834], ["O", 0.6465, 0.202, 0.4626], ["O", 0.3466, 0.869, 0.4591], ["Ti", 0.3458, 0.5943, 0.7792], ["Ti", 0.844, 0.7352, 0.5904], ["O", 0.1869, 0.0258, 0.962], ["Ti", 0.7342, 0.2527, 0.6408], ["Nb", 0.8668, 0.7714, 0.7498], ["O", 0.31, 0.91, 0.7495], ["O", 0.3945, 0.9176, 0.5703], ["O", 0.1966, 0.2994, 0.7516], ["Ti", 0.8635, 0.5897, 0.513], ["O", 0.212, 0.2838, 0.5185], ["O", 0.9799, 0.6939, 0.7793], ["O", 0.8477, 0.3414, 0.6189], ["O", 0.1537, 0.6672, 0.8853], ["O", 0.7414, 0.0397, 0.5141], ["O", 0.6748, 0.4405, 0.9411], ["O", 0.8235, 0.8816, 0.8682], ["Ti", 0.0753, 0.2001, 0.7188], ["O", 0.1345, 0.6288, 0.9818], ["Ti", 0.2343, 0.276, 0.8138], ["O", 0.1133, 0.5234, 0.6647], ["O", 0.5087, 0.7517, 0.5124], ["O", 0.1905, 0.2276, 0.6128], ["O", 0.4927, 0.0084, 0.4924], ["O", 0.8687, 0.908, 0.7103], ["Ti", 0.919, 0.2609, 0.8222], ["Nb", 0.9909, 0.9413, 0.6637], ["O", 0.4966, 0.0541, 0.7655], ["O", 0.8494, 0.4553, 0.5412], ["O", 0.0508, 0.3059, 0.6776], ["O", 0.831, 0.3284, 0.8669], ["Nb", 0.7727, 0.7251, 0.8537], ["O", 0.9291, 0.6659, 0.8561], ["O", 0.9807, 0.2217, 0.5446], ["O", 0.7244, 0.7079, 0.7251], ["Nb", 0.696, 0.4101, 0.8828], ["O", 0.5409, 0.0508, 0.6762], ["O", 0.3162, 0.5494, 0.9527], ["O", 0.5953, 0.3019, 0.6218], ["O", 0.4935, 0.5026, 0.4975], ["O", 0.8689, 0.3654, 0.4553], ["O", 0.0897, 0.8172, 0.9486], ["O", 0.0721, 0.8585, 0.8324], ["Ti", 0.4543, 0.7432, 0.8584], ["O", 0.3381, 0.819, 0.9789], ["O", 0.4715, 0.6831, 0.7578], ["O", 0.4748, 0.7948, 0.6398], ["O", 0.7572, 0.7426, 0.7993], ["Ti", 0.7575, 0.3848, 0.7356], ["O", 0.19, 0.0601, 0.5497], ["O", 0.9775, 0.6898, 0.5407], ["O", 0.0924, 0.0191, 0.6281], ["Nb", 0.4655, 0.9485, 0.6201], ["O", 0.0024, 0.5455, 0.4844], ["O", 0.8571, 0.4622, 0.702], ["O", 0.547, 0.6266, 0.975], ["O", 0.2532, 0.7618, 0.5287], ["O", 0.4986, 0.4888, 0.8938], ["Ti", 0.4394, 0.4203, 0.8441], ["O", 0.383, 0.3809, 0.5761], ["Ti", 0.941, 0.9621, 0.8444], ["Ti", 0.0743, 0.7052, 0.8304], ["Nb", 0.0293, 0.0167, 0.9456], ["Nb", 0.3342, 0.3928, 0.5202], ["O", 0.5611, 0.5811, 0.6741], ["Ti", 0.5844, 0.1366, 0.5057], ["Ti", 0.7335, 0.0332, 0.5766], ["O", 0.2831, 0.1234, 0.8078], ["O", 0.2364, 0.5253, 0.5188], ["Ti", 0.5902, 0.6211, 0.5232], ["O", 0.9581, 0.0946, 0.695], ["O", 0.8374, 0.8249, 0.4715], ["O", 0.1992, 0.1007, 0.7103], ["O", 0.9501, 0.6952, 0.7009], ["O", 0.8926, 0.3871, 0.9765], ["O", 0.0805, 0.2903, 0.8283], ["O", 0.4259, 0.5933, 0.8316], ["Ti", 0.8629, 0.9376, 0.5075], ["O", 0.7874, 0.1076, 0.6228], ["O", 0.5827, 0.3448, 0.844], ["Ti", 0.1264, 0.6505, 0.5113], ["O", 0.3533, 0.3614, 0.4575], ["O", 0.8797, 0.1113, 0.8302], ["O", 0.2952, 0.3524, 0.6703], ["O", 0.9977, 0.0209, 0.4918], ["O", 0.4118, 0.8781, 0.8293], ["O", 0.4641, 0.3458, 0.9715], ["Ti", 0.2299, 0.0836, 0.6039], ["Ti", 0.8768, 0.0467, 0.7463], ["O", 0.8886, 0.9568, 0.9712], ["O", 0.9053, 0.6014, 0.6178], ["O", 0.1128, 0.8681, 0.6939], ["O", 0.8308, 0.3376, 0.7813], ["O", 0.7179, 0.6108, 0.478], ["O", 0.9827, 0.1702, 0.7641], ["O", 0.3343, 0.5252, 0.7255], ["O", 0.4746, 0.2693, 0.7271], ["O", 0.4064, 0.1263, 0.6031], ["O", 0.6068, 0.7508, 0.8717], ["O", 0.1395, 0.7074, 0.462], ["O", 0.3556, 0.4116, 0.7913], ["O", 0.0018, 0.1717, 0.9563], ["O", 0.3125, 0.9735, 0.6497], ["Nb", 0.5753, 0.1316, 0.7224], ["O", 0.4677, 0.2496, 0.5233], ["Ti", 0.151, 0.3697, 0.6406], ["O", 0.8421, 0.9027, 0.5627], ["Ti", 0.4864, 0.2523, 0.5822], ["O", 0.6211, 0.9465, 0.5993], ["O", 0.7502, 0.6732, 0.5486], ["O", 0.0232, 0.0182, 0.8882], ["Nb", 0.9573, 0.5637, 0.6701], ["O", 0.6469, 0.1279, 0.9761], ["O", 0.321, 0.3242, 0.8597], ["O", 0.93, 0.8349, 0.6289]]}, "definitions": "The barrier for holes is the channel's valence edge less the insulator's, and that for electrons is the insulator's conduction edge less the channel's. By our own rule, the glass's valence edge passes over one filled level for every 20 anions, which in oxides usually puts it 0.2 to 0.7 eV under the highest, and with nitrogen can put it further. Its conduction edge passes over up to as many empty levels that are spread over fewer than ten atoms.", "run_times": ["r²SCAN and HSE06 on the channel's crystal in our DFT code (8 atoms): 46 s on 16 vCPUs (Intel Xeon).", "melt, quench and vibrations of the glass with PET-MAD, 6 runs (104 atoms): 1,478 to 1,916 s each on 4 vCPUs (AMD EPYC).", "r²SCAN relaxation of the glass in our DFT code, 6 runs (104 atoms): 357 to 1,342 s each on 16 vCPUs (AMD EPYC, Intel Xeon).", "levels of the glass in our DFT code, once with HSE06 and twice with dielectric-dependent PBE0, 6 runs (104 atoms): 288 to 648 s each on 16 vCPUs (AMD EPYC).", "melt and quench of the insulator on the channel with PET-MAD, 10 runs (226 atoms): 824 to 3,261 s each on 16 vCPUs (AMD EPYC).", "r²SCAN relaxation of the stack in our DFT code, 10 runs (226 atoms): 227 to 1,166 s each on 16 vCPUs (AMD EPYC, Intel Xeon)."]}